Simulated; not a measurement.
{"formula": "BaPr2FeS5", "space_group": "I4/mcm", "property": "phonon spectrum", "method": {"name": "harmonic phonons by finite displacements in r²SCAN", "program": "Our DFT code for the forces and phonopy 4.13 for the interpolation, with our own scripts for the force constants and sums", "known_error": "Our tests against measurement had no spectrum whose electrons changed their state."}, "notes": ["Wavevectors q are in the reciprocal axes of the conventional cell.", "Our tests of these vibrations against measurement had no crystal with a partly filled 4f shell in the core.", "The remaining notes are on the crystal's structure and ground state.", "Pr is calculated as trivalent, with its 4f electrons held in the core, so their moment and levels are left out. Its PAW file is pslibrary's, regenerated with an added f projector that was set by agreement with VASP.", "r²SCAN can choose the wrong magnetic order, or give one to a crystal that really has none."], "caution": "Some of these results are doubtful; see the notes after them.", "structure": {"cell": {"a": 7.943, "c": 13.522}, "sites": [["Ba", "4a", 0, 0, 0.25], ["Pr", "8h", 0.1618, 0.6618, 0], ["Fe", "4b", 0, 0.5, 0.25], ["S", "4c", 0, 0, 0], ["S", "16l", 0.1484, 0.6484, 0.3633]], "relaxed_in": "r²SCAN", "starting_structure": "a calculated one from the Materials Project"}, "values": {"has_imaginary_modes": null, "highest_frequency_cm-1": null, "mean_frequency_cm-1": null, "zero_point_energy_meV_per_atom": null, "vibrational_entropy_J_per_K_mol_atoms": null, "isochoric_heat_capacity_J_per_K_mol_atoms": null}, "ground_state": {"method": "r²SCAN", "program": "our DFT code", "energy_above_hull_meV_per_atom": 11, "magnetic_order_without_4f_moments": "antiferromagnetic"}, "notes_on_the_results": {"notes": ["The spectrum isn't settled, since shifts of the atoms by about 0.003 Å changed the energy or the moments by more than harmonic forces allow.", "So the following numbers, which the forces give all the same, don't count as values. They may be far off, and show neither that the crystal is stable nor that it would distort. They were found by frozen waves at 5 distinct wavevectors, interpolated by phonopy from a superlattice that is at least 15 Å across. Its magnetic state has less symmetry than its space group, as has any distortion that comes with it, which can split modes, and where it makes two kinds of one named point, the softer is listed. The lowest mode is 1054i cm⁻¹ at Γ.", "At Γ the optical modes are at 1054i, 68, 68, 69, 77 (×2), 81, 82, 84, 85, 96, 100 (×2), 114, 125, 128, 129 (×2), 130, 131, 134, 134, 143 (×2), 155, 155, 156, 158, 162, 174, 174, 178, 185, 185, 194, 216, 216, 219, 220, 221, 252, 252, 271, 297, 352, 355, 355, 369, 370, 371 and 390 cm⁻¹. The whole spectrum's top is 749 cm⁻¹.", "On the zone's boundary, where a wave doubles the cell, the lowest mode at each point is 983i cm⁻¹ at q = (1/2, 1/2, 0), 811i cm⁻¹ at q = (0, 0, 1) and 52 cm⁻¹ at q = (1/2, 0, 1/2).", "With every imaginary mode, which is 8.3% of all, taken as a real one of the same size, the sums over the zone give a mean frequency of 190 cm⁻¹, a zero-point energy of 35.4 meV per atom, and at 298 K an entropy of 33.2 and a heat capacity of 22.8 J/(K·mol of atoms).", "The remaining notes are on the crystal's structure and ground state.", "Calculated moments can open a gap as narrow as this crystal's in one that is really a metal, as r²SCAN's do in TaSe₂, though a real gap may also be wider."]}, "run_times": {"this_property": ["Our DFT code, r²SCAN single point, 77 runs (spin-polarised): from 52 s (36 atoms, 64 k-points) to 5.3 min (72 atoms, 32 k-points) on 16 vCPUs (AMD EPYC), summing to 4.3 h.", "phonopy, phonon spectrum and thermal properties from given force constants (18 atoms): 2 s on 4 vCPUs (AMD EPYC).", "Together these used 69 vCPU-hours."]}}